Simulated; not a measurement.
{"formula": "Ti2N", "space_group": "P4_2/mnm", "property": "surface energy and work function", "of": {"face": "(1 1 0)", "termination": "Ti, with Ti2N2 at 1.42 Å beneath it as cut"}, "method": {"name": "r²SCAN on a slab", "program": "dft", "known_error": "In our r²SCAN tests, work functions were 0.2 eV too low on average and up to 0.7 (37 faces of 16 crystals), and five elements' mean surface energies within 21% of measurement; compounds' are untested."}, "notes": ["The surface stress is rough: in our test on one face of a metal, it went from 0.8 to 1.9 N/m with the mesh and the thickness.", "The cut breaks 37.9 Ti–Ti (2.93 Å) and 9.5 Ti–N (2.07 Å) bonds per nm², for the two new faces together.", "The slab is bare and stoichiometric. A learned potential (PET-OMat) chose its cut and starting positions, from which r²SCAN relaxed it. A reconstruction may have been missed, and no other thickness was tried."], "values": {"surface_energy_J_per_m2": 2.63, "work_function_eV": 3.6, "tensile_surface_stress_averaged_over_directions_N_per_m": 1.1, "outer_atoms_move_out_from_slab_middle_A": {"Ti": -0.14}}, "structure": {"cell": {"a": 4.936, "c": 3.022}, "sites": [["Ti", "4f", 0.2968, 0.2968, 0], ["N", "2a", 0, 0, 0]], "relaxed_in": "r²SCAN", "starting_structure": "a measured one from the Crystallography Open Database", "slab": {"atoms": 30, "thickness_A": 17.4, "surface_cell": {"a": 3.02, "b": 6.98, "gamma": 90.0}}}, "ground_state": {"method": "r²SCAN", "program": "dft", "energy_above_hull_meV_per_atom": 0, "magnetic_order": "none"}, "run_times": {"this_property": ["The learned potential PET-OMat, first guess at the structure, which DFT may not use (6 atoms): 9 s on 4 vCPUs (AMD EPYC).", "The learned potential PET-OMat, screening and relaxations of candidate slabs, 4 runs (at most 112 atoms): from 27 s (1 face) to 2.8 min (12 faces) on 16 vCPUs, summing to 4.5 min.", "r²SCAN relaxation in a fixed cell, 4 runs (cell with vacuum): from 82 s (30 atoms, 64 k-points, 4 steps) to 9.0 min (60 atoms, 32 k-points, 5 steps) on 16 vCPUs (AMD EPYC), summing to 15 min.", "r²SCAN single point, 5 runs: from 27 s (12 atoms, 1,452 k-points) to 4.5 min (60 atoms, 66 k-points, cell with vacuum) on 16 vCPUs, summing to 6.9 min.", "r²SCAN single point, 3 runs (6 atoms): from 7 s (2,662 k-points) to 19 s (2,736 k-points) on 4 vCPUs (AMD EPYC), summing to 38 s.", "Together these used 7.1 vCPU-hours.", "These runs were for 4 cuts of its faces together."]}}